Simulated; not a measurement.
{"formula": "Pd14PtIn", "space_group": "Amm2", "property": "orbital make-up of the electronic states", "method": {"name": "r²SCAN, with Löwdin's projections of the states", "program": "our DFT code", "known_error": "In our tests on 61 crystals, our DFT code and VASP agreed within 0.05 eV on a centre and 1 point on a share nine times in ten, but another choice of orbitals often changes a share by 10 to 60% of itself, and typically moves a centre by 0.1 eV, or by 0.3 for an early metal's d and 0.7 for a metal's p."}, "notes": ["Our DFT code projects the states on free atoms' orbitals, made orthogonal by Löwdin's method, and our own script averages over energy, so counts and shares are approximate.", "A shell's centre is the mean energy of the middle 80% of its filled states, over all its element's atoms, and its marks are the means around their 10% and 90% points. Its count includes its share of the bonds, so a formally empty shell has one too.", "Energies are from the Fermi level, and states are counted down to −12 eV, or −17 for In 5s and In 5p. A shell may have gaps between its marks, so its centre is a mean and needn't be a level. Weight in a distant band can pull a mark far out, and the centre too.", "Densities of states are of both spins, and are converged to about 5%, except beside narrow peaks and in dips. Those at the Fermi level are averaged over about 0.1 eV, so beside a steep edge they take in its tail.", "The rest of the states lies in shells that aren't named, such as most elements' outer s, or in no orbital, as between the atoms. Most metals' empty p shells aren't projected on, so their neighbours' counts and shares take in part of that weight.", "These states are calculated without spin–orbit coupling, which would split In 5p and Pt 5d."], "caution": "The crystal's structure or ground state is in some doubt; see the notes after the results.", "structure": {"cell": {"a": 9.123, "b": 5.57, "c": 9.597}, "sites": [["Pd", "2a", 0, 0, 0.0004], ["Pd", "2a", 0, 0, 0.5], ["Pd", "4c", 0.2479, 0, 0.6677], ["Pd", "4c", 0.2494, 0, 0.1681], ["Pd", "4d", 0, 0.2497, 0.2502], ["Pd", "4e", 0.5, 0.2497, 0.0858], ["Pd", "8f", 0.2492, 0.2494, 0.4179], ["Pt", "2b", 0.5, 0, 0.3345], ["In", "2b", 0.5, 0, 0.8351]], "relaxed_in": "r²SCAN", "starting_structure": "a calculated one from the Alexandria database"}, "values": {"filled_shells": {"Pd 4d": {"electrons_per_atom": 9.3, "centre_eV": -2.53, "lower_mark_eV": -4.6, "upper_mark_eV": -0.5}, "Pt 5d": {"electrons_per_atom": 9.0, "centre_eV": -2.98, "lower_mark_eV": -4.9, "upper_mark_eV": -0.6}, "In 5s": {"electrons_per_atom": 1.1, "centre_eV": -6.64, "lower_mark_eV": -8.1, "upper_mark_eV": -1.6}, "In 5p": {"electrons_per_atom": 2.0, "centre_eV": -3.95, "lower_mark_eV": -5.8, "upper_mark_eV": -1.4}}, "states_at_the_fermi_level_per_eV_per_atom": 1.28, "mean_states_per_eV_per_atom_in_ranges_from_the_fermi_level": {"−1.5 to 0 eV": 1.71, "−0.3 to 0 eV": 1.63, "0 to 0.3 eV": 1.0, "0 to 1.5 eV": 0.43}, "shares_at_the_fermi_level_percent": {"Pd 4d": 87, "Pt 5d": 6, "In 5p": 1, "In 5s": 1, "the rest": 5}, "states_at_the_fermi_level_per_eV_per_atom_of_its_element": {"Pd 4d": 1.27, "Pt 5d": 1.32, "In 5s": 0.1, "In 5p": 0.16}}, "ground_state": {"method": "r²SCAN", "program": "our DFT code", "energy_above_hull_meV_per_atom": 26, "magnetic_order": "ferromagnetic"}, "notes_on_the_results": {"notes": ["Within 1.5 eV of the Fermi level the density of states, per eV and atom and averaged over about 0.1 eV, is highest (2.01) at −0.35 eV. Within 1.5 eV of the Fermi level it is lowest (0.24) at the upper end of that range.", "The remaining notes are on the crystal's structure and ground state.", "DFT often gives a metal weak moments that the real one lacks, so this one's may not be real."]}, "run_times": {"this_property": ["Our DFT code, r²SCAN single point with density of states (16 atoms, 256 k-points, 1,568-point k-mesh for the density of states, spin-polarised): 8.5 min on 16 vCPUs (Intel Xeon)."]}}